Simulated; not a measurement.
{"formula": "TeSe4", "space_group": "Cc", "property": "band gap under pressure", "method": {"name": "r²SCAN+rVV10, from cells of slightly less and more volume with the shape and atoms relaxed, at 0 K", "program": "dft", "known_error": "In our tests of r²SCAN on nine mostly stiff crystals without moments, the gap's dE/d ln V was on average 1.0 eV from the measured one and its dE/dP 7 meV per GPa, though a soft crystal's error per GPa can be many times that."}, "notes": ["Its molecules, chains or layers are only weakly bound to one another, so the modulus, and any slope per GPa, is rough.", "The slopes leave out spin–orbit coupling, which can change them.", "The remaining notes are on the crystal's structure and ground state.", "Without spin–orbit coupling, a narrow gap in r²SCAN+rVV10 of a compound of Sb, Te, Hg or Tl can be too wide as well as too narrow."], "caution": "Some of these results are doubtful; see the notes after them.", "structure": {"cell": {"a": 14.878, "b": 4.822, "c": 10.174, "beta": 118.16}, "sites": [["Te", "4a", 0, 0.2116, 0], ["Se", "4a", 0.0762, 0.4433, 0.7494], ["Se", "4a", 0.1505, 0.1501, 0.6499], ["Se", "4a", 0.3561, 0.4734, 0.5494], ["Se", "4a", 0.3942, 0.305, 0.7836]], "relaxed_in": "r²SCAN+rVV10", "starting_structure": "a calculated one from the Alexandria database"}, "values": {"gap_slope_with_pressure_meV_per_GPa": -80.5, "gap_slope_with_log_volume_eV": 0.82, "least_direct_gap_slope_with_log_volume_eV": 0.02, "hydrostatic_bulk_modulus_GPa": 10.1}, "ground_state": {"method": "r²SCAN+rVV10", "program": "dft", "energy_above_hull_meV_per_atom": 117, "band_gap_eV": 0.8, "band_gap_with_spin_orbit_eV": 0.71, "magnetic_order": "none"}, "notes_on_the_results": {"notes": ["With 2% less and more volume (steps of 0.02 in ln V), and the shape and atoms relaxed, the pressure changes by +0.21 and −0.20 GPa, which is a bulk modulus of 10.1 GPa. Each 1% of volume changes a by 0.44%, b by 0.77% and c by −0.10%, and the angles too.", "The r²SCAN+rVV10 gap changes by −13 meV when squeezed and by +20 meV when stretched, so dE/d ln V is 0.82 eV and dE/dP is −80.5 meV per GPa.", "The least direct gap changes by +3 meV when squeezed and by +4 meV when stretched, so its dE/d ln V is 0.02 eV and its dE/dP is −1.7 meV per GPa. The two sides differ, so that slope is rough.", "In this method a strain lowers the structure's energy, so it is mechanically unstable, and these results are for it with its symmetry kept.", "A slope of under 1 eV in the volume is within the method's error, so even its sign is unsure."]}, "run_times": {"this_property": ["r²SCAN+rVV10 relaxation in a fixed cell, 9 runs (10 atoms, 120 k-points): from 16 s (1 step) to 81 s (8 steps) on 16 vCPUs (AMD EPYC), summing to 6.5 min.", "r²SCAN+rVV10 single point with band energies, 3 runs (10 atoms, 81 k-points): from 11 s to 13 s (both of those: bands at 41 k-points) on 16 vCPUs (AMD EPYC), summing to 36 s.", "Together these used 1.9 vCPU-hours."]}}